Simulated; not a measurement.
{"formula": "Ba2ZnS2F2", "space_group": "P-4m2", "property": "spin–orbit splittings at the band edges", "method": {"name": "r²SCAN with spin–orbit coupling", "program": "dft", "known_error": "In our tests on 11 semiconductors with no atom heavier than tellurium, r²SCAN's split-off energies were typically 5% under the measured ones (in Carrier and Wei, arXiv:cond-mat/0403409), while its gaps are usually too narrow, and its spin splittings have had only one test against measurement (Sakano et al., arXiv:1205.3005)."}, "notes": ["The bands, and so the gap, were made self-consistent with spin–orbit coupling, with no atom moved.", "The remaining notes are on the crystal's structure and ground state.", "The gap in r²SCAN is typically 20 to 30% too narrow, by our tests."], "structure": {"cell": {"a": 4.097, "c": 9.028}, "sites": [["Ba", "2g", 0, 0.5, 0.3204], ["Zn", "1a", 0, 0, 0], ["S", "2g", 0, 0.5, 0.8559], ["F", "1c", 0.5, 0.5, 0.5], ["F", "1d", 0, 0, 0.5]], "relaxed_in": "r²SCAN", "starting_structure": "a calculated one from the Open Quantum Materials Database"}, "values": {"r²SCAN_gap_without_the_coupling_eV": 2.67, "r²SCAN_gap_with_the_coupling_eV": 2.64, "valence_top_at": "Γ", "conduction_bottom_at": "Γ", "valence_spin_splitting_meV": 0, "valence_spin_splitting_coefficient_α_eV_Å": "under 0.05", "conduction_spin_splitting_meV": 0, "conduction_spin_splitting_coefficient_α_eV_Å": "under 0.05"}, "ground_state": {"method": "r²SCAN", "program": "dft", "energy_above_hull_meV_per_atom": 52, "magnetic_order": "none"}, "notes_on_the_results": {"notes": ["Without the coupling, neither edge is a threefold level that lies clear of the other bands, so no split-off energy is given.", "Spins at the valence edge: the band's two branches lie within 1 meV of each other. Near Γ they have no splitting that is linear in k, or one with a coefficient under 0.05 eV Å. The fit gives about 0.043, which is too small to be resolved here.", "Spins at the conduction edge: the band's two branches lie within 1 meV of each other. Near Γ they have no splitting that is linear in k, or one with a coefficient under 0.05 eV Å. The fit gives about 0.005, which is too small to be resolved here."]}, "run_times": {"this_property": ["r²SCAN+SOC single point with band energies (7 atoms, 64 k-points, with a search for the band edges over many further k-points): 14 s on 16 vCPUs (AMD EPYC)."]}}